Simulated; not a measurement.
{"formula": "TiW7", "space_group": "P4/mmm", "property": "dilute substitutional solute", "of": {"solute": "Hf"}, "method": {"name": "r²SCAN supercell, relaxed in a fixed cell and corrected for its strain", "program": "dft", "known_error": "In pure non-magnetic metals, plain r²SCAN missed 22 measured heats of solution by 0.13 eV on average and up to 0.5, 32 changes of volume by 0.6 Å³ and up to 3.8, with transition metals' the worst, and 18 bindings with a vacancy by 0.07 eV and up to 0.2, and all three heats at saturation were 0.3 to 0.7 eV too high; no compound was checked."}, "notes": ["One atom of Hf took the place of one of Ti or W in a supercell of 64 atoms that repeats every 11.0 Å, and the atoms were relaxed in the fixed cell. Each of five unlike sites was calculated.", "An element's sites are numbered in the order in which the structure lists them.", "The values leave out spin–orbit coupling."], "structure": {"cell": {"a": 4.474, "c": 6.326}, "sites": [["Ti", "1a", 0, 0, 0], ["W", "1b", 0, 0, 0.5], ["W", "1c", 0.5, 0.5, 0], ["W", "1d", 0.5, 0.5, 0.5], ["W", "4i", 0, 0.5, 0.2507]], "relaxed_in": "r²SCAN", "starting_structure": "a calculated one from the Open Quantum Materials Database"}, "values": {"replaces": "Ti", "heat_of_solution_from_its_element_eV": 0.26, "chemical_potential_of_the_replaced_atom_for_that_heat_from_its_element_eV": -0.36, "heat_of_solution_at_saturation_eV": 0.72, "change_of_volume_Å3_per_solute_atom": 4.2}, "ground_state": {"method": "r²SCAN", "program": "dft", "energy_above_hull_meV_per_atom": 0, "magnetic_order": "none"}, "notes_on_the_results": {"notes": ["Its heat of solution on Ti is 0.26 eV, counted from hcp Hf (space group P6_3/mmc). That is for the growth of the host that favours the solute most, with a chemical potential, counted from the element at 0 K, of −0.36 eV for Ti, in equilibrium with solid TiW₈ from OQMD. The heat would be 0.55 eV on W4, 0.60 eV on W3, 0.70 eV on W2 and 0.76 eV on W1, in the growth that favours each. At saturation the heat on Ti is 0.72 eV, with chemical potentials, counted from the elements at 0 K, of −0.45 eV for Hf and −0.36 eV for Ti, in equilibrium with solid TiW₈ from OQMD and solid HfW₂ from the Materials Project. That heat depends on how stable solid TiW₈ really is, for which only a predicted structure was used. The higher the heat at saturation, the less dissolves.", "With the Hf on Ti, relaxing moves the nearest atoms: 14 W by 0.02 Å outwards. The Hf stays on the site, and as nearest neighbours has 14 W at 2.77 to 3.18 Å. By the cell's stress and the host's bulk modulus, each atom of Hf would swell the crystal by 4.2 Å³, or 26% of a mean atom's volume. For the fixed cell's strain, 0.01 eV has been taken off its energy there. This state has no moments, and no run started with one on the solute.", "On W4 the Hf would change the volume by +4.0 Å³, and has 12 W at 2.78 to 3.17 Å and 2 Ti at 2.79 Å. On W3 it would change the volume by +3.6 Å³, and has 14 W at 2.78 to 3.17 Å. On W2 it would change the volume by +4.2 Å³, and has 10 W at 2.79 to 3.17 Å and 4 Ti at 3.16 Å. On W1 it would change the volume by +3.6 Å³, and has 12 W at 2.78 to 3.17 Å and 2 Ti at 3.16 Å.", "No site between the atoms was calculated. Each cell was relaxed again after the Hf had been pushed 0.3 Å off its place, so that no symmetry could hold it. That gained no more than 0.02 eV. A lower form may still have been missed. Zero-point motion and the entropy of vibrations are left out."]}, "run_times": {"this_property": ["Choice of a supercell: 4 s on 16 vCPUs (AMD EPYC).", "r²SCAN single point (8 atoms, 1,536 k-points): 12 s on 4 vCPUs (Intel Xeon 6975P-C).", "r²SCAN single point, 2 runs (8 atoms, 1,536 k-points): 26 to 27 s each on 4 vCPUs (AMD EPYC).", "r²SCAN single point, 10 runs (64 atoms): from 43 s (3×3×3 k-mesh, spin-polarised) to 3.1 min (192 k-points) on 16 vCPUs (AMD EPYC), summing to 13 min.", "r²SCAN relaxation in a fixed cell, 15 runs (64 atoms, 3×3×3 k-mesh): from 29 s to 3.1 min (both of those: 5 steps) on 16 vCPUs (AMD EPYC), summing to 19 min.", "Together these used 8.7 vCPU-hours.", "Its runs, timed or not, include those on the perfect crystal, but not any shared ones behind its elements' energies and its competing phases."]}}